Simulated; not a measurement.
{"formula": "AgGaTeSe", "space_group": "I2_12_12_1", "property": "Seebeck coefficient against doping and temperature", "of": {"carriers": "electrons"}, "method": {"name": "Boltzmann equation at a constant relaxation time, on HSE06's bands with spin–orbit coupling, as our own script fitted them to its levels and r²SCAN's", "program": "The DFT code and BoltzTraP2 26.3.1", "known_error": "In our tests on 16 doped crystals with gaps under 1 eV in r²SCAN, it missed 66 measured coefficients by 20 μV/K in the median, and nine in ten by under 70."}, "notes": ["BoltzTraP2 interpolated the bands from 122 k-points that symmetry leaves distinct, and misses further points near the edges by about 2 meV.", "Each mass is that of one parabolic band with as many electrons and the same conductivity or Seebeck coefficient.", "The values without an axis are for grains of all orientations side by side.", "While one sign of carrier conducts, the coefficient depends on how the relaxation time changes with energy, and not on its length. The second set of values has scattering in proportion to the density of states, which in doped crystals missed measurements by more, nearly always falling short, and sometimes had the wrong sign.", "Doping only moves the Fermi level in the static crystal's bands, which is crude at 10²¹ per cm³. Phonon drag and polarons are left out, and whether the crystal can be so doped or so heated isn't calculated.", "The remaining notes are on the crystal's structure and ground state.", "r²SCAN+rVV10 puts Cu's and Ag's filled d levels too high, so such a compound's gap is typically 0.6 to 1.1 eV too narrow, and can close.", "With spin–orbit coupling a gap in r²SCAN+rVV10 is usually too narrow, so it needn't be nearer the real one than the gap without."], "caution": "Some of these results are doubtful; see the notes after them.", "values": {"net_doping_per_cm3": [1e+18, 1e+19, 1e+20, 1e+21], "seebeck_coefficient_microvolt_per_K": {"300 K": [-217, -74, -21, null], "600 K": [-308, -136, -45, null], "900 K": [-367, -184, -73, null]}, "seebeck_coefficient_with_scattering_by_density_of_states_microvolt_per_K": {"300 K": [-166, -39, 0, null], "600 K": [-249, -82, 0, null], "900 K": [-301, -120, -4, null]}, "seebeck_coefficient_by_axis_microvolt_per_K": {"a": {"300 K": [-217, -74, -21, null], "600 K": [-308, -135, -45, null], "900 K": [-366, -184, -72, null]}, "b": {"300 K": [-218, -75, -22, null], "600 K": [-309, -137, -46, null], "900 K": [-368, -186, -76, null]}, "c": {"300 K": [-217, -74, -21, null], "600 K": [-308, -136, -45, null], "900 K": [-367, -184, -71, null]}}, "conductivity_over_relaxation_time_1e18_per_ohm_m_s": {"300 K": [0.23, 2.0, 13, null], "600 K": [0.21, 1.9, 12, null], "900 K": [0.19, 1.8, 12, null]}, "conductivity_over_relaxation_time_by_axis_1e18_per_ohm_m_s": {"a": {"300 K": [0.24, 2.1, 13, null], "600 K": [0.22, 1.9, 12, null], "900 K": [0.19, 1.8, 12, null]}, "b": {"300 K": [0.21, 1.9, 12, null], "600 K": [0.19, 1.8, 12, null], "900 K": [0.17, 1.6, 11, null]}, "c": {"300 K": [0.25, 2.1, 13, null], "600 K": [0.22, 2.0, 13, null], "900 K": [0.2, 1.9, 12, null]}}, "undoped_seebeck_coefficient_microvolt_per_K": {"600 K": -686, "900 K": -466}, "undoped_seebeck_coefficient_with_scattering_by_density_of_states_microvolt_per_K": {"600 K": -988, "900 K": -663}, "undoped_seebeck_coefficient_by_axis_microvolt_per_K": {"a": {"600 K": -650, "900 K": -446}, "b": {"600 K": -711, "900 K": -469}, "c": {"600 K": -700, "900 K": -484}}, "undoped_conductivity_over_relaxation_time_1e18_per_ohm_m_s": {"600 K": 2.8e-05, "900 K": 0.0026}, "undoped_conductivity_over_relaxation_time_by_axis_1e18_per_ohm_m_s": {"a": {"600 K": 2.9e-05, "900 K": 0.0027}, "b": {"600 K": 2.6e-05, "900 K": 0.0024}, "c": {"600 K": 3e-05, "900 K": 0.0028}}, "undoped_carriers_of_each_sign_per_cm3": {"600 K": 110000000000000.0, "900 K": 1.2e+16}, "fermi_level_above_the_conduction_band_bottom_eV": {"300 K": [0.01, 0.14, 0.49, null], "600 K": [-0.05, 0.11, 0.47, null], "900 K": [-0.13, 0.08, 0.45, null]}, "conductivity_mass_in_electron_masses": {"300 K": [0.12, 0.14, 0.22, null], "600 K": [0.13, 0.15, 0.23, null], "900 K": [0.15, 0.16, 0.24, null]}, "seebeck_mass_in_electron_masses": {"300 K": [0.11, 0.12, 0.15, null], "600 K": [0.12, 0.12, 0.16, null], "900 K": [0.12, 0.13, 0.18, null]}, "highest_power_factor_over_relaxation_time_1e10_W_per_m_K2_s": {"300 K": 1.3, "600 K": 3.5, "900 K": 6.8}, "doping_at_that_power_factor_per_cm3": {"300 K": 3e+18, "600 K": 1e+19, "900 K": 1e+20}, "seebeck_coefficient_at_that_power_factor_microvolt_per_K": {"300 K": -135, "600 K": -134, "900 K": -70}, "with_a_coefficient_of_at_least_100_microvolt_per_K": {"highest_power_factor_over_relaxation_time_1e10_W_per_m_K2_s": {"900 K": 6.4}, "doping_at_that_power_factor_per_cm3": {"900 K": 2e+19}, "seebeck_coefficient_at_that_power_factor_microvolt_per_K": {"900 K": -133}}, "gap_of_these_bands_eV": 1.18}, "structure": {"cell": {"a": 6.056, "b": 6.284, "c": 11.436}, "sites": [["Ag", "4c", 0, 0.25, 0.1086], ["Ga", "4c", 0, 0.25, 0.6192], ["Te", "4a", 0.7381, 0, 0.25], ["Se", "4b", 0.25, 0.9623, 0]], "relaxed_in": "r²SCAN+rVV10", "starting_structure": "a calculated one from the Materials Project"}, "ground_state": {"method": "r²SCAN+rVV10", "program": "dft", "energy_above_hull_meV_per_atom": 15, "magnetic_order": "none"}, "notes_on_the_results": {"notes": ["The bands are r²SCAN's, corrected by a fit to HSE06's own levels at 36 k-points. Near the edges the fit misses a point that is left out of it by about 4 meV, on average.", "The bands have a gap of 1.18 eV, against a gap of 0.70 eV in r²SCAN with spin–orbit coupling.", "Within 0.3 eV of their bottom, the conduction bands have minima at Γ (one valley).", "The undoped values hang on the gap, and the coefficient above all on the assumption that electrons and holes have the same relaxation time. At 600 and 900 K they hold only for a perfect crystal, since a real one's defects can outnumber so few carriers. At 600 K the coefficient can be tens of μV/K off, since the sums count no state over 18 kT from the Fermi level. At 300 K the gap is too wide for the sums to give them.", "A null Seebeck coefficient at one doping is where the Fermi level would lie over 0.5 eV beyond the gap, which wasn't calculated.", "The highest power factor is sought among the dopings of 10¹⁷ to 10²¹ per cm³ that give the coefficient the carriers' own sign, and leave the Fermi level within 0.5 eV of the gap. At 900 K it is still rising at one of those limits. At 900 K its coefficient is under 100 μV/K in size, so the carriers' own conduction of heat would leave a poor thermoelectric."]}, "run_times": {"this_property": ["r²SCAN single point, 2 runs (8 atoms): 12 s (48 k-points) and 18 s (180 k-points) on 4 vCPUs (AMD EPYC).", "r²SCAN single point with band energies, 2 runs (8 atoms, 5×5×5 k-mesh): 19 s (bands at 14 k-points) and 37 s (bands at 102 k-points) on 4 vCPUs (AMD EPYC).", "r²SCAN+SOC single point with band energies, 5 runs (8 atoms, 96 k-points): from 17 s (bands at 6 k-points) to 91 s (bands at 38 k-points) on 16 vCPUs, summing to 2.8 min.", "Gaussian-process model of a hybrid's correction to the bands, 3 runs: 1 to 2 s each on 4 vCPUs (AMD EPYC), summing to 5 s.", "HSE06+SOC single point with band energies, 2 runs (8 atoms, 16 k-points, light settings): 1.7 min (bands at 18 k-points) and 2.2 min (bands at 12 k-points) on 16 vCPUs (AMD EPYC).", "r²SCAN+SOC single point with band energies (8 atoms, 96 k-points, bands at 1 k-point): 13 s on 16 vCPUs (AMD EPYC).", "BoltzTraP2, band interpolation and Boltzmann transport (8 atoms, 8 bands, 122 irreducible k-points): 16 s on 4 vCPUs (AMD EPYC).", "BoltzTraP2, band interpolation and search for valleys (8 atoms, 8 bands, 122 irreducible k-points): 17 s on 4 vCPUs (AMD EPYC).", "Together these used 2.0 vCPU-hours."]}}